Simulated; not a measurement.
{"formula": "Na3BaSr2Sb3", "space_group": "Amm2", "property": "effective masses", "method": {"name": "r²SCAN+rVV10 without spin–orbit coupling or phonons, as the bare bands' conductivity masses, averaged over each edge's carriers at 300 K", "program": "The DFT code and BoltzTraP2 26.3.1", "known_error": "In our tests against HSE06 with spin–orbit coupling, r²SCAN's mean masses were 8% off for the electrons of 12 semiconductors and 13% off for the holes of nine, which were mostly too light."}, "notes": ["A carrier's mass is the harmonic mean over directions.", "The distance to the next band is the least at one k-point, among the states within 0.1 eV of the edge.", "Spin–orbit coupling on its heavy atoms can change the masses markedly.", "The remaining notes are on the crystal's structure and ground state.", "The gap in r²SCAN+rVV10 is typically 20 to 30% too narrow, by our tests.", "With spin–orbit coupling a gap in r²SCAN+rVV10 is usually too narrow, so it needn't be nearer the real one than the gap without."], "values": {"electron_mass_mₑ": 0.35, "electron_masses_by_direction_mₑ": {"along a": 0.15, "along c": 0.93, "along b": 1.2}, "electron_density_of_states_mass_mₑ": 0.54, "effective_density_of_conduction_states_at_300_K_per_cm3": 1e+19, "conduction_bottom_at": "Γ", "distance_to_the_next_conduction_band_eV": 0.33, "hole_mass_mₑ": 0.5, "hole_masses_by_direction_mₑ": {"along a": 0.22, "along b": 1.2, "along c": 1.6}, "hole_density_of_states_mass_mₑ": 0.66, "effective_density_of_valence_states_at_300_K_per_cm3": 1.3e+19, "valence_top_at": "Γ", "distance_to_the_next_valence_band_eV": 0.05}, "structure": {"cell": {"a": 4.913, "b": 14.52, "c": 8.222}, "sites": [["Na", "2a", 0, 0, 0], ["Na", "4d", 0, 0.1205, 0.3606], ["Ba", "2b", 0.5, 0, 0.6646], ["Sr", "4e", 0.5, 0.2083, 0.0353], ["Sb", "2b", 0.5, 0, 0.2338], ["Sb", "4d", 0, 0.1714, 0.7443]], "relaxed_in": "r²SCAN+rVV10", "starting_structure": "a calculated one from the Open Quantum Materials Database"}, "ground_state": {"method": "r²SCAN+rVV10", "program": "dft", "energy_above_hull_meV_per_atom": 1, "magnetic_order": "none"}, "run_times": {"this_property": ["r²SCAN+rVV10 single point with band energies (9 atoms, 45 k-points, bands at 42 k-points): 20 s on 4 vCPUs (AMD EPYC).", "r²SCAN+rVV10 single point with band energies, 5 runs (9 atoms, 45 k-points): from 12 s (bands at 151 k-points) to 23 s (bands at 320 k-points) on 16 vCPUs, summing to 87 s.", "BoltzTraP2, band interpolation and Boltzmann transport (9 atoms, 6 bands, 677 irreducible k-points): 19 s on 4 vCPUs (AMD EPYC).", "Together these used 26 vCPU-minutes."]}}